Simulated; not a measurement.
{"formula": "NbMnCo4", "space_group": "F-43m", "property": "magnetocrystalline anisotropy and orbital moments", "method": {"name": "r²SCAN with spin–orbit coupling, by second variation with a local stand-in for r²SCAN's exchange–correlation kernel in the spins' response", "program": "dft", "known_error": "We haven't tested its orbital moments against measurements."}, "notes": ["Orbital moments are means over a site's atoms, within atomic spheres, in second variation, and positive where parallel to the atom's spin.", "The finest k-mesh has 512 points, with 53 empty bands and a smearing of 0.1 eV.", "The remaining notes are on the crystal's structure and ground state.", "r²SCAN puts the magnetic metals Cr, Fe and Co too low in energy beside many of their compounds, so one that has been made can seem unstable, most of all where that element is among its competing phases.", "r²SCAN can give a metal moments that are too large, or that the real one lacks, and can choose the wrong order."], "structure": {"cell": {"a": 6.674}, "sites": [["Nb", "4a", 0, 0, 0], ["Mn", "4c", 0.25, 0.25, 0.25], ["Co", "16e", 0.6244, 0.6244, 0.6244]], "relaxed_in": "r²SCAN", "starting_structure": "a calculated one from the Open Quantum Materials Database"}, "values": {"anisotropy_constant_MJ_per_m3": null, "spin_magnetisation_T": 1.45, "orbital_moments_μB": {"spins along a": {"Nb": -0.022, "Mn": 0.019, "Co": 0.078}}}, "ground_state": {"method": "r²SCAN", "program": "dft", "energy_above_hull_meV_per_atom": 21, "magnetic_order": "ferrimagnetic"}, "notes_on_the_results": {"notes": ["Spin–orbit coupling is added to the collinear state by second variation. In r²SCAN the spin moments within atomic spheres are Nb −0.56, Mn 3.63, Co 1.73 μB.", "The crystal and its order are cubic, so to second order in the coupling no direction is favoured. The fourth-order constant that is left isn't calculated. In a metal it is usually some hundredths of a MJ/m³, but can be much more where an atom has a large orbital moment."]}, "run_times": {"this_property": ["r²SCAN single point with force-theorem magnetic anisotropy (6 atoms, 8×8×8 k-mesh, spin-polarised): 45 s on 4 vCPUs (AMD EPYC)."]}}